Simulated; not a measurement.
{"formula": "ScZrAuZn", "space_group": "Pmm2", "property": "Mössbauer parameters", "of": {"nucleus": "197Au"}, "method": {"name": "r²SCAN", "program": "dft", "known_error": "Those of linear gold(I) were 11 to 38% too small, and those of square-planar gold(III) up to 1.9 mm/s off, most of all where the measured one is near zero. These runs use the DFT code's usual PAW data, as the ground state did."}, "notes": ["The hyperfine field rests on the calculated magnetic order, leaves out its orbital and dipolar parts, which can be as large, and isn't given as a value. It has hardly been tested at this nucleus, and may be several times off.", "Spin–orbit coupling is left out, which can move the gradients at and beside Au. In our tests it moved some heavy elements' by next to nothing, and Bi's in Bi₂Se₃ by over half.", "The gradients are those of the magnetic state, whose order, uneven filling of the orbitals or slight distortion can give a site a gradient or an asymmetry that the structure's symmetry forbids.", "The line was fitted to shifts from −1.47 to +2.45 mm/s, so one outside that range may be further off.", "The remaining notes are on the crystal's structure and ground state.", "r²SCAN can give a metal moments that are too large, or that the real one lacks, and can choose the wrong order."], "caution": "The crystal's structure or ground state is in some doubt; see the notes after the results.", "structure": {"cell": {"a": 3.343, "b": 6.745, "c": 6.742}, "sites": [["Sc", "2g", 0, 0.2409, 0], ["Zr", "2g", 0, 0.2663, 0.4891], ["Au", "1c", 0.5, 0, 0.7386], ["Au", "1d", 0.5, 0.5, 0.7869], ["Zn", "1c", 0.5, 0, 0.2603], ["Zn", "1d", 0.5, 0.5, 0.2239]], "relaxed_in": "r²SCAN", "starting_structure": "a calculated one from the Alexandria database"}, "values": {"sites": {"Au1": {"isomer_shift_mm_per_s": null, "quadrupole_splitting_mm_per_s": -1.14, "Vzz_1e21_V_per_m2": -10.5, "asymmetry": 0.39, "Vzz_axis": "along c (towards a neighbouring Zn)", "contact_hyperfine_field_T": null}, "Au2": {"isomer_shift_mm_per_s": null, "quadrupole_splitting_mm_per_s": -2.5, "Vzz_1e21_V_per_m2": -23.5, "asymmetry": 0.09, "Vzz_axis": "along c (towards a neighbouring Zn)", "contact_hyperfine_field_T": null}}}, "ground_state": {"method": "r²SCAN", "program": "dft", "energy_above_hull_meV_per_atom": 69, "magnetic_order": "antiferromagnetic", "kind_of_order_is_decided_in_this_method": false}, "notes_on_the_results": {"notes": ["The parameters are for atoms at rest. Velocities are for the γ ray of 77.3 keV. The splitting has the sign of eQVzz, for the ground level's tabulated quadrupole moment Q of +547 mb (Stone, IAEA, INDC(NDS)-0833, 2021). A site's number counts its element's sites in the structure's order.", "At Au1 the isomer shift comes out as +5.45 mm/s.", "At Au1 the calculation gives a contact hyperfine field of zero.", "At Au2 the isomer shift comes out as +5.66 mm/s.", "At Au2 the calculation gives a contact hyperfine field of size 26.6 T.", "By Löwdin's projections in the DFT code, Au1's d orbitals hold 9.57 electrons, and dxy + dx²−y² − (dxz + dyz)/2 − dz² is +0.01, with z along the axis of Vzz; Au2's d orbitals hold 9.56 electrons, and dxy + dx²−y² − (dxz + dyz)/2 − dz² is 0.00, with z along the axis of Vzz. These counts move charge from anions to cations, so they compare only between sites with like neighbours, and to about 0.03 electron. A positive imbalance makes Vzz more positive, but uneven p orbitals, which aren't counted, often outweigh it.", "The isomer shift is against a source in Pt, from the density at the nucleus by a straight line that is fitted to the measured shifts of 12 sites. It misses those by nearly a fifth of their range, so the shift isn't given as a value.", "The remaining notes are on the crystal's structure and ground state.", "The crystal's relaxation began in space group P4mm with 4 atoms in the primitive cell, and didn't keep that symmetry.", "The magnetic order is undecided, since the lowest states are too close to rank with confidence."]}, "run_times": {"this_property": ["r²SCAN single point with electric field gradients (16 atoms, 600 k-points, spin-polarised): 5.5 min on 16 vCPUs (Intel Xeon).", "r²SCAN single point with electric field gradients on a coarser k-mesh as a check (16 atoms, 288 k-points, spin-polarised): 6.3 min on 16 vCPUs (Intel Xeon).", "r²SCAN single point (16 atoms, 768 k-points, spin-polarised): 3.6 min on 16 vCPUs (AMD EPYC).", "Together these used 4.1 vCPU-hours."]}}